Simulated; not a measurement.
{"formula": "Ca8RhAu2", "space_group": "C2/m", "property": "electric field gradients and quadrupole couplings", "method": {"name": "r²SCAN", "program": "dft", "known_error": "These runs use's own PAW data, which differ from the ground state's."}, "notes": ["The gradients are for atoms at rest. Vzz is the tensor's principal value of largest size. A coupling is the size of eQVzz/h, for the isotope's tabulated quadrupole moment Q (Stone, IAEA, INDC(NDS)-0833, 2021). A site's number counts its element's sites in the structure's order.", "Spin–orbit coupling is left out, which can move the gradients at and beside Au. In our tests it moved some heavy elements' by next to nothing, and Bi's in Bi₂Se₃ by over half."], "caution": "Some of these results are doubtful; see the notes after them.", "structure": {"cell": {"a": 18.635, "b": 5.056, "c": 7.177, "beta": 106.82}, "sites": [["Ca", "4i", 0.0903, 0, 0.4251], ["Ca", "4i", 0.162, 0, 0.9622], ["Ca", "4i", 0.2906, 0, 0.6841], ["Ca", "4i", 0.4669, 0, 0.1905], ["Rh", "2a", 0, 0, 0], ["Au", "4i", 0.3146, 0, 0.2904]], "relaxed_in": "r²SCAN", "starting_structure": "a calculated one from the Alexandria database"}, "values": {"sites": {"Ca1": {"Vzz_1e21_V_per_m2": -2.71, "asymmetry": 0.46, "isotope": "43Ca", "quadrupole_coupling_size_MHz": 2.68, "highest_NQR_line_MHz": 0.561}, "Ca2": {"Vzz_1e21_V_per_m2": -1.53, "asymmetry": 0.47, "isotope": "43Ca", "quadrupole_coupling_size_MHz": 1.51, "highest_NQR_line_MHz": 0.316}, "Ca3": {"Vzz_1e21_V_per_m2": -0.73, "asymmetry": 0.21, "isotope": "43Ca", "quadrupole_coupling_size_MHz": 0.721, "highest_NQR_line_MHz": 0.154}, "Ca4": {"Vzz_1e21_V_per_m2": 1.8, "asymmetry": 0.03, "isotope": "43Ca", "quadrupole_coupling_size_MHz": 1.78, "highest_NQR_line_MHz": 0.381}, "Rh": {"Vzz_1e21_V_per_m2": -2.54, "asymmetry": 0.13}, "Au": {"Vzz_1e21_V_per_m2": -2.52, "asymmetry": 0.46, "Vzz_axis": "towards a neighbouring Ca", "isotope": "197Au", "quadrupole_coupling_size_MHz": 33.3, "highest_NQR_line_MHz": 17.2}}}, "ground_state": {"method": "r²SCAN", "program": "dft", "energy_above_hull_meV_per_atom": 73, "magnetic_order": "none"}, "notes_on_the_results": {"notes": ["At Au, a coarser mesh of k-points changes the gradient by 12%.", "By Löwdin's projections in the DFT code, Au's d orbitals hold 9.67 electrons, and dxy + dx²−y² − (dxz + dyz)/2 − dz² is −0.01, with z along the axis of Vzz. These counts move charge from anions to cations, so they compare only between sites with like neighbours, and to about 0.03 electron. A positive imbalance makes Vzz more positive, but uneven p orbitals, which aren't counted, often outweigh it.", "The gradient at Au is less sure than the known error says. Those of linear gold(I) were 11 to 38% too small, and those of square-planar gold(III) up to 1.9 mm/s off, most of all where the measured one is near zero.", "At Ca1, Ca2, Ca3, Ca4 and Rh, a coarser mesh of k-points may change the gradient by up to a quarter, or by 0.04 × 10²¹ V/m² where it is small."]}, "run_times": {"this_property": ["r²SCAN single point with electric field gradients (11 atoms, 648 k-points): 5.2 min on 4 vCPUs (Intel Xeon).", "r²SCAN single point with electric field gradients on a coarser k-mesh as a check (11 atoms, 288 k-points): 37 s on 4 vCPUs (Intel Xeon).", "r²SCAN single point (11 atoms, 288 k-points): 22 s on 16 vCPUs (Intel Xeon).", "Together these used 29 vCPU-minutes."]}}